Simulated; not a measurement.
{"formula": "Mn2SnS4", "space_group": "Imma", "property": "magnetic ground state among collinear orders", "method": {"name": "r²SCAN", "program": "dft", "known_error": "On metals of V to Ni other than oxides and halides in our tests, it told rightly whether a magnet has a net moment or is an antiferromagnet in 82 of 96, made strong magnets' net moments 14% too large on average, and gave moments to 13 of 22 that have no magnetic order. Its competing phases and elements may have used any of our builds. Put on one zero, their energies agreed within 0.13 meV per atom in nine of ten, but about one magnetic run in fifty ended in another state."}, "notes": ["The moments are spins alone, and a site's is that within a sphere whose radius is about 0.4 of its atom's shortest bond.", "A label such as Mn1 counts that element's sites, in the structure's order.", "The values with spin–orbit coupling rest on a further run, with no atom moved and the spins started along c. All the others leave it out.", "The polarisation is averaged over about 0.1 eV.", "Moments that are too large can reverse the polarisation's sign, as they do in iron.", "r²SCAN can give a metal moments that are too large, or that the real one lacks, and can choose the wrong order."], "caution": "Some of these results are doubtful; see the notes after them.", "structure": {"cell": {"a": 7.388, "b": 7.542, "c": 10.471}, "sites": [["Mn", "4c", 0.25, 0.25, 0.25], ["Mn", "4e", 0, 0.25, 0.6425], ["Sn", "4a", 0, 0, 0], ["S", "8h", 0, 0.0183, 0.2415], ["S", "8i", 0.2579, 0.25, 0.4958]], "relaxed_in": "r²SCAN", "starting_structure": "a calculated one from the Alexandria database"}, "values": {"magnetic_order": "ferrimagnetic", "kind_of_order_is_decided_in_this_method": true, "net_moment_μB_per_formula_unit": 0.0, "site_moments_μB": {"Mn1": 4.26, "Mn2": -4.07}, "spin_polarisation_at_fermi_level_percent": 92, "with_spin_orbit": {"sizes_of_spin_moments_μB": {"Mn": {"from": 4.07, "to": 4.26}}}, "without_it_on_the_same_k_points": {"sizes_of_spin_moments_μB": {"Mn": {"from": 4.07, "to": 4.26}}}, "list_of_orders": [{"order": "the ground state's order (spins opposed in none of the Mn1–Mn1 pairs at 3.70 Å, none of the Mn2–Mn2 pairs at 4.36 Å, all of the Mn1–Mn2 pairs at 4.36 Å and all at 4.55 Å)", "energy_meV_per_magnetic_atom": -93}, {"order": "spins opposed in none of the Mn1–Mn1 pairs at 3.70 Å, none of the Mn2–Mn2 pairs at 4.36 Å, all of the Mn1–Mn2 pairs at 4.36 Å and none at 4.55 Å", "energy_meV_per_magnetic_atom": -77}, {"order": "spins opposed in half of the Mn1–Mn1 pairs at 3.70 Å, half of the Mn2–Mn2 pairs at 4.36 Å, 3/4 of the Mn1–Mn2 pairs at 4.36 Å and 3/4 at 4.55 Å", "energy_meV_per_magnetic_atom": -76}, {"order": "spins opposed in all of the Mn1–Mn1 pairs at 3.70 Å, all of the Mn2–Mn2 pairs at 4.36 Å, half of the Mn1–Mn2 pairs at 4.36 Å and half at 4.55 Å", "energy_meV_per_magnetic_atom": -58}, {"order": "parallel spins", "energy_meV_per_magnetic_atom": 0}]}, "ground_state": {"method": "r²SCAN", "program": "dft", "energy_above_hull_meV_per_atom": 10}, "notes_on_the_results": {"notes": ["By their coarse meshes of k-points, the list's energies can be several meV off.", "Spins are parallel out to 4.33 Å, and opposed in all of the Mn1–Mn2 pairs at 4.35 Å and in all at 4.51 Å.", "This is the lowest state found from 13 collinear starts. The list's distances and energies, per Mn, are from rougher runs with fewer k-points, on the structure relaxed from parallel spins. With the two compared states relaxed and with the full k-points, this state lies 100 meV per Mn below parallel spins. The list leaves out further states, from −68 up.", "The spin of the negative moments has a gap of 0.67 eV, with the Fermi level within 0.05 eV of its upper edge.", "The ground state's bands, in r²SCAN, touch or overlap only slightly, and that functional can close a real gap."]}}